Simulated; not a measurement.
{"subject": "Segregation of Cl in place of Sc to the coincidence interface of Al3Sc(111) with Ti-terminated TiN(111)", "series": ["Guests in place of Sc at the coincidence interface of Al3Sc(111) with Ti-terminated TiN(111), in which the guest changes", "Cl in place of Sc at the interfaces of Al3Sc (L12), in which the other material or the faces that meet changes"], "method": "Plane-wave PAW r²SCAN, at a cutoff of 510 eV, with no spin–orbit coupling, zero-point energy or entropy. The periodic cell has 156 sites and one guest for every 0.87 nm² of the interface, 10.0 Å from its images. Its size is fixed, and its second interface, whose atoms are held, is 14.3 Å away across the Al3Sc. The learned potential PET-MAD proposed forms at the interface from 24 starts. r²SCAN relaxed 1 of those forms, mostly the likeliest to be lowest. The perfect crystal, in a cell of 108 sites, was searched likewise. Throughout, the perfect crystal included, the guest replaces one Sc atom. It may prefer another sort of site, which isn't compared here. A guest beside a vacancy wasn't tried, and a large one may lie lower there. Nor was it tried on the sites of the TiN or inside that, where it may lie lower. Relaxations ran to 0.015 eV/Å, looser than the program's default, on 4 k-points with a Gaussian smearing of 0.25 eV. Each energy is a single point on 28 k-points, at a smearing of 0.15 eV, with a search for lower electronic states, extrapolated to no smearing. In those the program solves a few k-points and interpolates to the rest, which isn't its default, and the search's trials take a coarser mesh. The other cells' meshes are about as dense. The other methods are such single points on r²SCAN's lowest structures, scaled to their own volume of Al3Sc: PBEsol (480 eV, lengths × 0.9961) and RPBE (480 eV, lengths × 1.0128). Neighbours are an element's atoms up to 1.25 times as far as its nearest. A segregation energy is a form's energy less that of the guest's lowest form in the perfect crystal, so a negative one means that the interface binds it. Whether the guest would dissolve or precipitate isn't tested.", "known_errors": "In our tests on 6 cases at interfaces, twice the area moved the lowest segregation energy by 0.04 eV on average (8% of the mean size, and at most 0.11 eV), and the change in the work of separation by 0.07 eV on average (8% of the mean size, and at most 0.18 eV). Harder searches on other potentials found a form over 0.05 eV lower, in the bulk or at the interface, in none of 20 random cases, and on the faces in 4 of 20. None of those tests had a compound wire or SiO2. ", "lab_check": "Too few measurements could be compared to pass or fail our segregation energies at interfaces. Against the only one, a loosely measured enthalpy at Al's interface with Al₂O₃, r²SCAN bound the guest too weakly, by 57% of the measured size.", "clean_interface": {"method": "r²SCAN", "surface_cells_of_wire_and_partner": [1, 4], "angle_between_their_shortest_lattice_vectors_deg": 0.0, "wire_strain_percent": 0, "partner_principal_strains_percent": [-3.4, -3.4], "wire_thickness_A": 14.3, "partner_thickness_A": 9.7, "wire_atoms_in_a_full_layer": 12, "wire_atoms_added_at_the_interface": 0, "wires_outer_layers": [{"atoms": 12, "spacing_from_the_partners_first_layer_A": 2.33}], "pairs_across_the_interface": {"Al-N": {"shortest_A": 3.82}, "Al-Ti": {"shortest_A": 2.82, "within_3.37_A": {"pairs_per_nm2": 31.1, "mean_A": 2.82}}, "Sc-N": {"shortest_A": 4.02}, "Sc-Ti": {"shortest_A": 3.0, "within_3.96_A": {"pairs_per_nm2": 10.4, "mean_A": 3.0}}}, "work_of_separation_J_m2": 3.97, "work_of_parting_one_layer_within_the_wire_J_m2": 2.72, "found_by": "learned potentials' searches over translations and the number of the wire's formula units, with the lowest forms relaxed in r²SCAN. The orientation and termination were chosen, and the interface was kept sharp."}, "in_the_perfect_crystal": [{"form": "in place of Sc", "r²SCAN": {"site_without_the_guest": {"neighbours": "12 Al at a mean 2.89 Å", "Voronoi_volume_A3": 17.1}, "guest_to_neighbours_A": {"Al": [2.85, 2.85, 2.85, 2.86, 2.86, 2.86, 2.86, 2.86, 2.86, 2.86, 2.86, 2.86]}, "guest_Voronoi_volume_A3": 16.5, "largest_move_of_the_host_A": 0.04, "guest_Bader_charge_e": -1.07, "guest_Hirshfeld_moment_muB": 0.0}, "PBEsol": {"guest_Hirshfeld_moment_muB": 0.0}, "RPBE": {"guest_Hirshfeld_moment_muB": 0.0}}], "at_the_interface": [{"form": "in place of Sc, 0.5 Å from the plane", "such_places_per_nm2": 3.46, "r²SCAN": {"site_without_the_guest": {"neighbours": "9 Al at a mean 2.88 Å and 3 Ti at a mean 3.00 Å", "Voronoi_volume_A3": 17.4}, "guest_off_that_site_A": 0.8, "guest_to_neighbours_A": {"Ti": [2.36, 2.36, 2.37], "Al": [3.0, 3.0, 3.0, 3.0, 3.0, 3.0, 3.37, 3.37, 3.37]}, "guest_Voronoi_volume_A3": 16.6, "largest_move_of_the_host_A": 0.14, "guest_Bader_charge_e": -0.99, "guest_Hirshfeld_moment_muB": 0.0, "segregation_energy_eV": -2.08}, "PBEsol": {"guest_Hirshfeld_moment_muB": 0.0}, "RPBE": {"guest_Hirshfeld_moment_muB": 0.0}}], "lowest_form": {"segregation_energy_eV": {"r²SCAN": -2.08, "PBEsol": -1.89, "RPBE": -1.63}, "agreement": "The methods agree on the sign. In r²SCAN, PBEsol and RPBE the interface binds the guest. They span 0.45 eV, or 22% of the largest."}, "cohesion": {"method": "The cell is parted between its two materials by 13 Å of vacuum, with a dipole correction, and relaxed. The change in the work of separation is the guest's energy on the faces less that in its lowest form at the interface (Rice and Wang's measure), so a positive one strengthens it and a negative one embrittles it. This is ideal brittle parting, with no plasticity, and it matters only as far as the guest gathers there. r²SCAN relaxed 2 of the potential's forms on the faces. The two materials stay joined at the cell's second interface.", "lab_check": "This sort missed its lab check, of the sign of a guest's effect on adhesion. With the guest in the lowest form that counted on either face, r²SCAN (in some cases r²SCAN+rVV10) had the right sign in 12 of 13 cases where it lowers a measured adhesion, and in 6 of 11 where it raises one (3 of 11 before we found values on oxides' faces unsound, and stopped counting them). With the guest kept on the wire's face those were 9 of 13 and 9 of 11. Most of the measurements are loose, and a bare face can be far more reactive than a real one.", "doubts": ["Some of these results are doubtful; see the notes after them."], "with_the_guest_on_the_face_of_the_wire": {"form": "1.5 Å beyond the outermost plane of the face of Al3Sc, with one Sc site left empty 2.3 Å away", "r²SCAN": {"site_without_the_guest": {"neighbours": "9 Al at a mean 2.88 Å"}, "guest_off_that_site_A": 2.34, "guest_to_neighbours_A": {"Al": [2.36, 2.37]}, "largest_move_of_the_host_A": 0.21, "guest_Bader_charge_e": -0.93, "guest_Hirshfeld_moment_muB": 0.0, "change_in_work_function_eV": -0.04, "segregation_energy_eV": -3.28}, "PBEsol": {"guest_Hirshfeld_moment_muB": 0.0}, "RPBE": {"guest_Hirshfeld_moment_muB": 0.0}, "change_in_work_of_separation_eV_per_guest": {"r²SCAN": -1.2, "PBEsol": -0.74, "RPBE": -1.13}, "at_this_coverage": {"r²SCAN": {"J_m2": -0.22, "percent_of_the_clean_work": -5.6}}, "agreement": "The methods agree on the sign. In r²SCAN, PBEsol and RPBE it lowers the work of this parting, which isn't the easiest. They span 0.46 eV, or 38% of the largest."}, "with_the_guest_on_the_face_of_the_other_material": {"form": "1.9 Å beyond the outermost plane of the face of TiN, with one Sc site left empty on the other face", "r²SCAN": {"site_without_the_guest": {"neighbours": "9 Al at a mean 2.88 Å"}, "guest_to_neighbours_A": {"Ti": [2.49, 2.49, 2.49], "N": [3.43, 3.43, 3.43]}, "largest_move_of_the_host_A": 0.14, "guest_Bader_charge_e": -0.81, "guest_Hirshfeld_moment_muB": 0.11, "change_in_work_function_eV": -0.13, "segregation_energy_eV": -4.35}, "PBEsol": {"guest_Hirshfeld_moment_muB": 0.08}, "RPBE": {"guest_Hirshfeld_moment_muB": 0.09}, "change_in_work_of_separation_eV_per_guest": {"r²SCAN": -2.27, "PBEsol": -1.95, "RPBE": -2.15}, "at_this_coverage": {"r²SCAN": {"J_m2": -0.42, "percent_of_the_clean_work": -10.6}}, "agreement": "The methods agree on the sign. In r²SCAN, PBEsol and RPBE it lowers the work of separation of the interface. They span 0.32 eV, or 14% of the largest."}, "notes_on_the_results": {"doubts": ["In r²SCAN, PBEsol and RPBE, on the faces, the cell without the guest is magnetic, and the guest can change its moments.", "The clean Al3Sc parts more easily within itself, so this isn't where the joint would break, and its own atoms may also gain by staying on the other face."]}}, "structure": {"about": "The lowest form at the interface, relaxed in r²SCAN, in Å, from the guest outwards. The interface is normal to z.", "cell": [[8.669, 5.005, 0.0], [-8.669, 5.005, 0.0], [0.0, 0.0, 23.978]], "atoms": "Cl 0.00 0.00 0.00; Ti -1.43 -0.83 1.69; Ti 0.00 1.65 1.69; Ti 1.43 -0.83 1.69; Al 1.49 -2.53 -0.63; Al 2.93 -0.03 -0.63; Al -1.49 -2.53 -0.63; Al -2.94 -0.03 -0.63; Al 1.44 2.56 -0.63; Al -1.44 2.56 -0.63; N 0.00 -1.68 2.85; N -1.46 0.84 2.86; N 1.46 0.84 2.86; Al -1.43 -0.82 -2.94; Al 1.43 -0.82 -2.94; Al 0.00 1.65 -2.94; Ti 0.00 -3.38 1.63; Ti 2.92 1.69 1.63; Ti -2.92 1.69 1.63; Ti 0.00 0.00 4.10; N -2.89 -1.67 2.85; N 0.00 3.34 2.85; N 2.89 -1.67 2.85; Sc 0.00 -3.35 -3.05; Sc 2.90 1.68 -3.05; Sc -2.91 1.68 -3.05; Ti -2.88 -3.32 1.67; Ti -4.31 -0.83 1.67; Ti -1.44 4.15 1.67; Ti 2.88 -3.32 1.67; Ti 1.44 4.15 1.67; Ti 4.32 -0.83 1.67; Al 4.28 -2.47 -0.62; Al -4.28 -2.47 -0.62; Al 0.00 4.94 -0.62; Ti -2.89 0.00 4.08; Ti -1.44 2.50 4.08; Ti 1.44 2.50 4.08; Ti 2.89 0.00 4.08; Ti -1.44 -2.50 4.08; Ti 1.45 -2.50 4.08; N -2.89 3.33 2.85; N -4.33 0.84 2.85; N -1.44 -4.17 2.85; N 1.44 -4.17 2.85; N 2.89 3.33 2.85; N 4.33 0.84 2.85; Al 2.88 -3.31 -3.07; Al -2.88 -3.31 -3.07; Al 4.31 -0.84 -3.07; Al 1.43 4.15 -3.07; Al -4.31 -0.84 -3.07; Al -1.43 4.15 -3.07; N 0.00 1.67 5.36; N -1.44 -0.83 5.36; N 1.45 -0.83 5.36; Al 0.00 -1.67 -5.40; Al -1.45 0.83 -5.40; Al 1.45 0.84 -5.40; Sc 5.78 0.00 -0.81; Sc -5.78 0.00 -0.81; N -2.89 1.67 5.36; N 2.89 1.67 5.36; N 0.00 -3.34 5.36; Sc 2.88 -1.66 -5.41; Sc -2.89 -1.66 -5.41; Sc 0.00 3.33 -5.41; Ti -4.33 2.50 4.08; Ti 4.33 2.50 4.08; Ti 0.00 -5.00 4.08; Ti -1.45 0.83 6.64; Ti 1.45 0.83 6.64; Ti 0.00 -1.67 6.64; N -1.44 4.17 5.36; N 1.45 4.17 5.36; N -4.33 -0.83 5.36; N -2.89 -3.34 5.36; N 4.33 -0.83 5.36; N 2.89 -3.34 5.36; Al 4.33 0.84 -5.44; Al 1.44 -4.17 -5.44; Al -4.33 0.84 -5.44; Al 2.89 3.33 -5.44; Al -2.89 3.33 -5.44; Al -1.44 -4.17 -5.44; Ti -5.78 0.00 4.07; Ti 5.78 0.00 4.07; Ti -2.89 -1.67 6.64; Ti 2.89 -1.67 6.64; Ti 0.00 3.33 6.64; Sc 0.00 0.00 -7.79; N 0.00 0.00 7.87; Ti -4.34 0.83 6.64; Ti 4.34 0.83 6.64; Al -1.45 2.50 -7.79; Al 1.44 -2.51 -7.79; Al -2.89 0.00 -7.79; Al 1.45 2.50 -7.79; Al -1.44 -2.51 -7.79; Al 2.89 0.00 -7.79; N -1.45 2.50 7.87; N 1.45 2.50 7.87; N -2.89 0.01 7.87; N -1.44 -2.51 7.87; N 2.89 0.01 7.87; N 1.44 -2.51 7.87; Ti -5.78 -1.67 6.64; Ti 5.78 -1.66 6.64; Ti 0.00 1.66 9.03; Ti -1.44 -0.83 9.03; Ti 1.44 -0.83 9.03; Al 4.33 2.50 -7.80; Al -4.33 2.50 -7.80; Al 0.00 -5.00 -7.80; N -4.33 2.50 7.87; N 4.33 2.50 7.87; N 0.00 -5.00 7.87; Ti -2.89 1.67 9.10; Ti 2.89 1.67 9.10; Ti 0.00 -3.34 9.10; Sc -5.78 0.00 -7.82; Sc 5.78 0.00 -7.82; N -5.78 0.00 7.87; N 5.78 0.00 7.87; Ti -7.22 0.83 6.64; Ti 7.22 0.83 6.64; Ti -4.34 -0.83 9.03; Ti 4.34 -0.83 9.03; Al 1.43 -0.82 -10.17; Al -1.43 -0.82 -10.17; Al 0.00 1.64 -10.17; Sc -2.89 1.67 -10.19; Sc 2.89 1.67 -10.19; Sc 0.00 -3.34 -10.19; Ti -5.78 1.66 9.03; Ti 5.78 1.66 9.03; Al -4.35 -0.83 -10.17; Al 4.35 -0.82 -10.17; Al -1.40 0.81 11.33; Al 1.40 0.81 11.33; Al 0.00 -1.62 11.33; Ti -7.22 -0.83 9.03; Ti 7.22 -0.83 9.03; Al -5.78 1.64 -10.18; Al 5.78 1.64 -10.18; Sc 0.00 3.33 11.52; Sc -2.89 -1.67 11.52; Sc 2.89 -1.67 11.52; Al -4.38 0.81 11.33; Al 4.38 0.81 11.33; Al -7.21 -0.83 -10.17; Al 7.21 -0.83 -10.17; Al -5.78 -1.62 11.33; Al 5.78 -1.62 11.33; Al -7.18 0.81 11.33; Al 7.18 0.81 11.33"}, "run_times": ["relaxations with the learned potential PET-MAD, which propose the guest's sites, 3 runs (108 to 156 atoms): 104 to 185 s each on 16 vCPUs (AMD EPYC).", "r²SCAN relaxation, 5 runs (108 to 156 atoms): 79 to 338 s each on 8 vCPUs (AMD EPYC).", "r²SCAN single point, with a search for lower electronic states, in the DFT code, 2 runs (108 atoms): 355 to 517 s each on 8 vCPUs (AMD EPYC).", "PBEsol stresses of the perfect crystal, for its lattice, in the DFT code (4 atoms): 5 s on 16 vCPUs (AMD EPYC).", "PBEsol single point, with a search for lower electronic states, in the DFT code, 2 runs (108 atoms): 137 to 139 s each on 8 vCPUs (AMD EPYC).", "RPBE stresses of the perfect crystal, for its lattice, in the DFT code (4 atoms): 5 s on 16 vCPUs (AMD EPYC).", "RPBE single point, with a search for lower electronic states, in the DFT code, 2 runs (108 atoms): 105 to 166 s each on 8 vCPUs (AMD EPYC).", "r²SCAN single point, with a search for lower electronic states, in the DFT code, 5 runs (156 atoms): 36 to 170 s each on one H200.", "PBEsol single point, with a search for lower electronic states, in the DFT code (156 atoms): 511 s on 16 vCPUs (Intel Xeon).", "PBEsol single point, with a search for lower electronic states, in the DFT code, 4 runs (156 atoms): 19 to 55 s each on one H200.", "RPBE single point, with a search for lower electronic states, in the DFT code (156 atoms): 523 s on 16 vCPUs (Intel Xeon).", "RPBE single point, with a search for lower electronic states, in the DFT code, 4 runs (156 atoms): 28 to 60 s each on one H200.", "r²SCAN relaxation (156 atoms): 30 s on one H200.", "r²SCAN relaxation, 3 runs (156 atoms): 502 to 789 s each on 16 vCPUs (AMD EPYC, Intel Xeon)."]}